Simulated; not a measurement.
{"formula": "YIn2GaS6", "space_group": "C2/c", "property": "effective masses", "method": {"name": "r²SCAN+rVV10 without spin–orbit coupling or phonons, as the bare bands' conductivity masses, averaged over each edge's carriers at 300 K", "program": "The DFT code and BoltzTraP2 26.3.1", "known_error": "In our tests against HSE06 with spin–orbit coupling, r²SCAN's mean masses were 8% off for the electrons of 12 semiconductors and 13% off for the holes of nine, which were mostly too light."}, "notes": ["A carrier's mass is the harmonic mean over directions.", "The distance to the next band is the least at one k-point, among the states within 0.1 eV of the edge.", "Coordinates of k are in the reciprocal axes of the conventional cell.", "The remaining notes are on the crystal's structure and ground state.", "The gap in r²SCAN+rVV10 is typically 20 to 30% too narrow, by our tests."], "values": {"electron_mass_mₑ": 0.79, "electron_masses_by_direction_mₑ": {"along b": 0.6, "at 4° from [10−1]": 0.76, "at 28° from the normal to the ab plane": 1.3}, "electron_density_of_states_mass_mₑ": 0.8, "effective_density_of_conduction_states_at_300_K_per_cm3": 1.8e+19, "conduction_bottom_at": "zone-boundary point k = (0, 1, 0)", "distance_to_the_next_conduction_band_eV": 0.26, "hole_mass_mₑ": 1.0, "hole_masses_by_direction_mₑ": {"at 2° from a": 0.58, "at 2° from the normal to the ab plane": 1.2, "along b": 3.0}, "hole_density_of_states_mass_mₑ": 1.2, "effective_density_of_valence_states_at_300_K_per_cm3": 3.4e+19, "valence_top_at": "Γ", "distance_to_the_next_valence_band_eV": 0.21}, "structure": {"cell": {"a": 11.897, "b": 13.115, "c": 6.724, "beta": 111.69}, "sites": [["Y", "4e", 0, 0.0978, 0.25], ["In", "8f", 0.122, 0.4132, 0.1569], ["Ga", "4e", 0, 0.826, 0.25], ["S", "8f", 0.1183, 0.4102, 0.5272], ["S", "8f", 0.1243, 0.2282, 0.0777], ["S", "8f", 0.1309, 0.0645, 0.6717]], "relaxed_in": "r²SCAN+rVV10", "starting_structure": "a calculated one from the Alexandria database"}, "ground_state": {"method": "r²SCAN+rVV10", "program": "dft", "energy_above_hull_meV_per_atom": 91, "magnetic_order": "none"}, "run_times": {"this_property": ["r²SCAN+rVV10 single point with band energies, 6 runs (20 atoms, 24 k-points): from 7 s (bands at 12 k-points) to 33 s (bands at 320 k-points) on 16 vCPUs (AMD EPYC), summing to 2.3 min.", "BoltzTraP2, band interpolation and Boltzmann transport (20 atoms, 6 bands, 546 irreducible k-points): 12 s on 4 vCPUs (Intel Xeon).", "Together these used 38 vCPU-minutes."]}}